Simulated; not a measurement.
{"formula": "Fe5NiRh6", "space_group": "Cmmm", "property": "magnetocrystalline anisotropy and orbital moments", "method": {"name": "r²SCAN with spin–orbit coupling, in the projected form, by second variation, summed by tetrahedra, without the spins' canting", "program": "dft", "known_error": "On 20 ferromagnetic metals in our tests, given their measured structures and orders, it had the measured easy direction for 16 and the anisotropy constant within a factor of two for 10, but another order can reverse its sign. r²SCAN has no unique form for spins that can tilt. On 60 random magnets with small cells, in the DFT code but with smearing, older PAW data and coarser k-meshes, the spin–orbit part in its multicollinear form, which we trust less, differed from the projected form's by a median of 21%, and had the other sign for 6."}, "notes": ["These values belong to the calculated collinear order, which may well not be the real one, and another order would have others.", "The anisotropy field is 2K/M, the magnetic hardness is √(K/μ₀M²), and the bound on the energy product is for a coercivity as large as that field.", "The anisotropy is for 0 K, and includes the dipolar energy. We haven't tested the orbital moments against measurements.", "An element's sites are numbered as they come in the structure.", "The remaining notes are on the crystal's structure and ground state.", "r²SCAN can give a metal moments that are too large, or that the real one lacks, and can choose the wrong order."], "caution": "The crystal's structure or ground state is in some doubt; see the notes after the results.", "structure": {"cell": {"a": 4.21, "b": 12.651, "c": 5.984}, "sites": [["Fe", "2a", 0, 0, 0], ["Fe", "4i", 0, 0.3333, 0], ["Fe", "4j", 0, 0.3379, 0.5], ["Ni", "2d", 0, 0, 0.5], ["Rh", "4l", 0, 0.5, 0.2436], ["Rh", "8n", 0, 0.1688, 0.2498]], "relaxed_in": "r²SCAN", "starting_structure": "a calculated one from the Alexandria database"}, "values": {"anisotropy_constant_MJ_per_m3": 0.18, "anisotropy_energy_meV_per_magnetic_atom": 0.03, "easy_axis": "b", "hard_axis": "a", "direction_is_clear_of_the_k_point_error": true, "anisotropy_field_T": 0.26, "magnetic_hardness_parameter": 0.27, "bound_on_the_energy_product_kJ_per_m3": 306, "spin_magnetisation_T": 1.75, "orbital_moments_μB": {"spins along b": {"Fe1": 0.055, "Fe2": 0.063, "Fe3": 0.065, "Ni": 0.083, "Rh1": 0.062, "Rh2": 0.067}, "spins along c": {"Fe1": 0.064, "Fe2": 0.063, "Fe3": 0.059, "Ni": 0.088, "Rh1": 0.066, "Rh2": 0.064}}}, "ground_state": {"method": "r²SCAN", "program": "dft", "energy_above_hull_meV_per_atom": 0, "magnetic_order": "ferromagnetic"}, "notes_on_the_results": {"notes": ["Spin–orbit coupling is added to the collinear state by second variation. In r²SCAN the spin moments within atomic spheres are Fe1 3.43, Fe2 3.45, Fe3 3.44, Ni 1.05, Rh1 1.07, Rh2 1.08 μB. The magnetic atoms are taken to be those of Fe1, Fe2, Fe3 and Ni.", "The easiest direction is b. Spins along c cost 0.0297 meV per magnetic atom more, and along a, the hardest, 0.0919. The barrier between the first two is K = 0.179 MJ/m³, to within about 0.024 from the k-points and how they are summed.", "In meV per magnetic atom, the energy along c less that along b is made of +0.0356 from spin–orbit coupling in second variation with smearing, −0.0062 from removing the smearing and +0.0003 from the dipolar fields between the atoms (without a sample's shape). Half the change in each element's spin–orbit energy is Fe +0.0143, Ni +0.0269, Rh −0.0049. That splits what two elements cause together equally between them, and would add up to the first part if second order were exact.", "Orbital moments are means over a site's atoms, projected on orthogonalised (Löwdin) atomic orbitals, in second variation, and positive where parallel to the atom's spin.", "The dipolar part is summed over the spin density of the run without spin–orbit coupling. It leaves out each atom's field on itself, taking an atom to be all the points that lie nearest to it. With touching spheres as the atoms, it would be +0.0004 meV per magnetic atom, in place of +0.0003.", "In its projected form, r²SCAN sees the spin density only along the direction that is being tested, so a tilt of the spins away from that direction has no exchange field. Symmetry lets the spins cant when they lie along some of these directions. The projected form leaves out the energy of that canting, which can exceed the whole anisotropy, and reverse its sign.", "The finest k-mesh has 8,100 points. The directions' energies are summed on it by tetrahedra, which have no smearing but converge more slowly with the k-mesh. The density, the spin and orbital moments and the elements' shares have a Gaussian smearing of 0.1 eV. The PAW data and the cutoff, of 561 eV, are the defaults of the DFT code.", "The remaining notes are on the crystal's structure and ground state.", "The crystal's relaxation moved far from the starting structure.", "The ground state leaves out spin–orbit coupling, which is strong on Rh, and can change or remove the moments, and with them the order and any gap."]}, "run_times": {"this_property": ["r²SCAN single point (12 atoms, 300 k-points, spin-polarised): 66 s on 8 vCPUs (Intel Xeon).", "NumPy and SciPy, dipolar sum over the spin density: 8 s on 8 vCPUs (Intel Xeon).", "r²SCAN single point with force-theorem magnetic anisotropy, continued from the converged state, 2 runs (12 atoms, 300 k-points, spin-polarised): 9.3 min (2,400-point k-mesh for the non-self-consistent bands) and 21 min (8,100-point k-mesh for the non-self-consistent bands) on 8 vCPUs (Intel Xeon).", "Together these used 4.2 vCPU-hours."]}}